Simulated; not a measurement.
{"formula": "Ta3SeBr7", "space_group": "P3m1", "property": "relaxed structure and formation energy", "method": {"name": "r²SCAN+rVV10", "program": "dft", "known_error": "On layered crystals in our tests, it missed measured formation enthalpies by 0.08 eV per atom and volumes by 1.9% on average. Its competing phases and elements may have used any of our builds. Put on one zero, their energies agreed within 0.13 meV per atom in nine of ten, but about one magnetic run in fifty ended in another state."}, "notes": ["A learned potential took the relaxation's first steps, and DFT finished it. No distortion of lower symmetry was looked for, except any that an order of spins or orbitals brings, so the crystal may be unstable against one.", "The values with spin–orbit coupling rest on a further run, with no atom moved. All the others leave it out.", "The hull is built from a list of measured and predicted phases of these elements, in the same method. Most of those were relaxed by a learned potential and then loosely by DFT, which in a few left the potential's cell as it was.", "In our tests the cohesive energies of 22 transition metals missed by 0.4 eV per atom on average, and a compound carries its elements' errors in proportion.", "A label such as Br1 counts that element's sites, in the structure's order.", "The formation energy is relative to bcc Ta, trigonal Se and solid Br₂."], "caution": "Some of these results are doubtful; see the notes after them.", "values": {"formation_energy_eV_per_atom": -1.051, "energy_above_hull_meV_per_atom": 0, "cohesive_energy_eV_per_atom": 4.51, "band_gap_eV": 0.95, "gap_is_direct": true, "least_direct_gap_eV": 0.95, "density_g_per_cm3": 6.95, "volume_Å3_per_atom": 25.66, "magnetic_order": "none", "formation_energy_with_spin_orbit_eV_per_atom": -1.045, "band_gap_with_spin_orbit_eV": 0.96, "least_direct_gap_with_spin_orbit_eV": 0.96, "dimensions_of_bonding": 2, "is_polar": true, "nearest_neighbours_Å": {"Ta–Se": 2.52, "Ta–Br": 2.55}, "neighbours": {"Ta": "1 Se at 2.52 Å, 5 Br (2 at 2.55, 2 at 2.69 and 1 at 2.82 Å) and 2 Ta at 2.87 Å [TaSeBr₅ octahedron, uneven bonds, angles 79 to 110°]", "Se": "3 Ta at 2.52 Å", "Br1": "3 Ta at 2.82 Å", "Br2": "2 Ta at 2.69 Å (104° apart)", "Br3": "2 Ta at 2.55 Å (68° apart)"}, "lowest_mixture_of_other_formulas": [{"formula": "Ta2Br5", "space_group": "Ia-3d", "share_of_atoms": 0.7, "formation_energy_eV_per_atom": -1.029, "structure_is_from": "the Materials Project"}, {"formula": "TaBr5", "space_group": "Pnma", "share_of_atoms": 0.164, "formation_energy_eV_per_atom": -1.05, "structure_is_from": "the Materials Project"}, {"formula": "TaSe2", "space_group": "P6_3/mmc", "share_of_atoms": 0.136, "formation_energy_eV_per_atom": -0.938, "structure_is_from": "the Materials Project"}], "energy_above_that_mixture_meV_per_atom": -31}, "structure": {"cell": {"a": 7.101, "c": 6.464}, "sites": [["Ta", "3d", 0.1345, 0.8655, 0], ["Se", "1a", 0, 0, 0.2935], ["Br", "1b", "1/3", "2/3", 0.7823], ["Br", "3d", 0.5013, 0.4987, 0.2195], ["Br", "3d", 0.8307, 0.1693, 0.7383]], "relaxed_in": "r²SCAN+rVV10", "before_relaxation": {"source": "a calculated one, made by putting other elements into a structure from the Materials Project or the Crystallography Open Database and relaxing it with the learned potential PET-OMat", "space_group": "P3m1", "cell": {"a": 7.192, "c": 6.941}, "sites": [["Ta", "3d", 0.1348, 0.8652, 0], ["Se", "1a", 0, 0, 0.2743], ["Br", "1b", "1/3", "2/3", 0.7987], ["Br", "3d", 0.5, 0.5, 0.2034], ["Br", "3d", 0.8329, 0.1671, 0.7534]]}}, "notes_on_the_results": {"notes": ["Through its 1 Se and 5 Br, Ta shares edges with 4 Ta.", "The strongest bonds, judged by their lengths, form layers, and the shortest contact between those is Se–Br at 3.55 Å.", "Another structure of this formula, one built by analogy in space group Cm, lies 1 meV per atom below the crystal, which counts as a tie, and has nearly the same volume.", "No lower state came from starting with parallel or opposed spins.", "The band gap is direct, at M.", "At its size, the gap in r²SCAN+rVV10 is typically 20 to 40% too narrow, by our tests, and can be under half the real one."]}, "run_times": {"relaxation_and_ground_state": ["r²SCAN+rVV10 single point, 5 runs (11 atoms): from 8 s (48 k-points, light settings) to 17 s (48 k-points, spin-polarised, light settings) on 4 vCPUs (AMD EPYC), summing to 61 s.", "r²SCAN+rVV10 relaxation, 3 runs (11 atoms): from 5 s (80 k-points, 2 steps) to 11 s (80 k-points, 8 steps) on 16 vCPUs (AMD EPYC), summing to 23 s.", "r²SCAN+rVV10 single point with band energies (11 atoms, 5×5×5 k-mesh, bands at 75 k-points): 10 s on 16 vCPUs (AMD EPYC).", "r²SCAN+rVV10 single point with band energies (11 atoms, 5×5×5 k-mesh, bands at 18 k-points): 13 s on 4 vCPUs (AMD EPYC).", "r²SCAN+rVV10+SOC single point with band energies (11 atoms, 48 k-points, bands at 9 k-points): 7 s on 16 vCPUs (AMD EPYC).", "Together these used 16 vCPU-minutes."]}}